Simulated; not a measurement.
{"film": "amorphous La₂Hf₂O₇", "guest": "Ag", "method": "Plane-wave PAW DFT in our DFT code, at Γ, in fixed periodic cells with one added atom of the guest. Many starts were proposed by a learned potential, and r²SCAN found every structure here, with a cutoff of 330 eV, coarse grids and a held total spin. Energies are single points at those structures, with a free spin and the program's search for lower electronic states, in r²SCAN, r²SCAN+rVV10 and PBEsol at 570 eV, and in HSE06 and DD-PBE0 at 510 eV. (The cutoffs are smooth, and the program's warnings quote their upper ends, 10% higher.) Another method may prefer another site, spin or path than r²SCAN's. DD-PBE0 is PBE0 with 1/ε∞ of exact exchange, here 0.24. A full shell with a wide gap was tested for a magnetic state only in r²SCAN. There is no spin–orbit coupling, and no thermal or zero-point term. A cell's highest filled and lowest empty Kohn–Sham levels are given where they lie at the guest, shifted for its images, which can put them outside the gap.", "cells": "The film is modelled by 6 periodic cells, with no surface, which were chosen from 8 for a low energy and a wide gap. First the learned potential PET-MAD-S 1.6 quenched them from the melt at a median rate of about 80 K/ps, with springs to keep hot anions from pairing. r²SCAN, in an earlier build of our DFT code, then aged each by keeping whichever of over 100 local disturbances lowered it, and r²SCAN+rVV10 relaxed it to zero stress. This record uses 2 of them.", "check_against_measurements": "We found no measured energy of solution or charge level to check these against. Ten ions' bonds in silica, two silicate glasses and As₂Se₃ were a mean of 3.7% from those in X-ray absorption, and mostly too long, which missed our mark of 3%. The measured ions have compensating charges nearby, which these lack, and six are in a glass of another composition.", "known_errors": "Cells scatter by a median 0.14 eV, and in 10 trials another seed's first search moved the stablest energy by a mean of 0.15 eV (each about 6% of a typical one), and at worst by 0.65 eV. In cells four times as large, 9 energies at charge +1 moved by a mean of 0.02 eV (about 1%), 16 at +2 by 0.10 eV (2%), and 10 at higher charges by 0.25 eV (5%), and at worst by 0.53 eV. About a tenth of charged sites have a potential that is centred away from the guest, and can be further off. VASP's r²SCAN, at the same structures, differed from 21 energies of solution by a mean of 0.04 eV (1.5%). A search twice as hard found a site over 0.1 eV lower for 16 of 81 charges, and ended that much higher for 3. Real films have rarer and deeper sites, and other defects, than a few small cells do, and their density may differ.", "film_alone": {"atoms_in_a_cell": {"Hf": 20, "La": 20, "O": 70}, "density_g_per_cm3": 7.73, "r²SCAN_permittivity_at_Γ_as_a_median_of_three_cells": {"static": 21.91, "optical": 4.13}, "gap_at_Γ_eV": {"r²SCAN": 4.1, "r²SCAN+rVV10": 4.03, "PBEsol": 3.6, "HSE06": 5.19, "DD-PBE0": 5.84}}, "definitions": "An energy of solution is that of moving one atom from its own crystal (fcc Ag, relaxed in each semilocal method on a dense mesh), or from the vacuum, to the lowest site found in a cell. Any electrons go to or from the middle of that method's gap. A real contact sets another Fermi level, and each eV higher adds the charge × 1 eV, so a negative energy needn't mean that the metal dissolves. A charge is the whole cell's, and needn't be the guest's oxidation state. Its images are corrected by Kumagai and Oba's scheme. Charges from −1 to +2 were tried. A learned potential relaxed over 100 starts in a cell, in its voids and its bonds, and at each charge r²SCAN relaxed the lowest few and some others. In cell 1 r²SCAN also started from low sites found there for Ru, Mo and Ir. In cell 2 r²SCAN also started from low sites found there for Ru, Na and Mo. The guest replaces no atom, so a slow reaction with the film could end lower. A charge has values only if r²SCAN leaves no loose electron, hole or spin in the film in at least half of the cells, though the film's own bonds may take up or give a pair of electrons. A level under 0 or over the gap lies in a band. Two of the film's atoms count as bonded up to 0.33 Å over their covalent radii's sum, unless both are Si, Ge, B or P and they share two or more N, O or C neighbours. A bond is listed as broken or made only if their distance also changes by over 0.5 Å, and a metal's contacts with metals, Si or Ge aren't listed.", "stablest_charge_at_mid-gap": {"r²SCAN": "+1", "r²SCAN+rVV10": "+1", "PBEsol": "+1", "HSE06": "+1", "DD-PBE0": "+1"}, "its_mean_energy_of_solution_eV": {"from_its_crystal": {"r²SCAN": 1.36, "r²SCAN+rVV10": 1.16, "PBEsol": 1.44}, "from_the_free_atom": {"r²SCAN": -1.51, "r²SCAN+rVV10": -2.01, "PBEsol": -1.65, "HSE06": -1.03, "DD-PBE0": -1.06}}, "references'_moments_μB": {"the_free_atom": 1.0}, "mean_charge_levels_over_the_valence_edge_eV": {"r²SCAN": {"+2/+1": 0.32, "+1/−1": 2.71}, "r²SCAN+rVV10": {"+2/+1": 0.32, "+1/−1": 2.69}, "PBEsol": {"+2/+1": 0.07, "+1/−1": 2.37}, "HSE06": {"+2/+1": 0.91, "+1/−1": 3.48}, "DD-PBE0": {"+2/+1": 1.24, "+1/−1": 3.81}}, "methods_agree_on": {"the_stablest_charge": true, "the_sign_from_its_crystal": true, "the_sign_from_the_free_atom": true}, "by_charge": {"−1": {"mean_from_its_crystal_eV": {"r²SCAN": 2.69, "r²SCAN+rVV10": 2.51, "PBEsol": 2.58}, "mean_from_the_free_atom_eV": {"r²SCAN": -0.19, "r²SCAN+rVV10": -0.66, "PBEsol": -0.51, "HSE06": 0.75, "DD-PBE0": 0.72}, "r²SCAN_lowest_sites": {"cell 1": {"from_its_crystal_eV": 2.4, "charge_correction_in_that_eV": 0.09, "film's_bonds_changed": {"broken": {"Hf–O": 1, "La–O": 7}, "made": {"Hf–O": 1, "La–O": 8}}, "neighbours_Å": "O 2.41, Hf 2.85, La 3.27, La 3.46, La 3.69", "guest's_Bader_charge_e": -0.53, "cell's_moment_μB": 0, "highest_filled_level": {"over_the_film's_valence_edge_eV": 1.63, "share_on_the_guest": 0.44}, "lowest_empty_level": {"over_the_film's_valence_edge_eV": 4.15, "share_on_the_guest": 0.21}, "atoms_within_3.6_Å_of_the_guest_xyz": "O -2.14 -0.71 -0.84; Hf 2.69 0.92 0.03; O 1.84 2.46 0.90; O -1.89 1.06 2.36; La -2.57 -1.05 1.62; La 0.39 -1.76 -2.73; O 3.08 -1.11 0.25; O -1.95 2.58 -0.70; O 2.49 1.38 -1.94; O 0.26 -2.74 2.07; La 0.39 1.90 2.87; Hf -2.97 0.99 -1.71"}, "cell 2": {"from_its_crystal_eV": 2.97, "charge_correction_in_that_eV": 0.1, "film's_bonds_changed": {"broken": {"Hf–O": 1, "La–O": 9}, "made": {"Hf–O": 2, "La–O": 4}}, "neighbours_Å": "O 2.46, O 2.58, La 3.05, La 3.05, La 3.14, La 3.47", "guest's_Bader_charge_e": -0.49, "cell's_moment_μB": 0, "highest_filled_level": {"over_the_film's_valence_edge_eV": 2.11, "share_on_the_guest": 0.45}, "atoms_within_3.6_Å_of_the_guest_xyz": "O 0.43 -1.50 1.90; O 2.43 0.39 0.75; La 1.00 2.19 -1.88; La -1.96 -1.08 2.08; Hf 1.53 0.01 2.66; O 1.87 -0.33 -2.42; O -1.58 1.57 -2.19; O -0.36 0.93 2.97; La -0.71 -0.89 -2.93; O -3.21 0.72 0.97; Hf 3.25 -0.55 -0.95; La -2.40 2.51 -0.13"}}}, "0": {"mean_from_its_crystal_eV": {"r²SCAN": 2.42, "r²SCAN+rVV10": 2.23, "PBEsol": 2.46}, "mean_from_the_free_atom_eV": {"r²SCAN": -0.45, "r²SCAN+rVV10": -0.94, "PBEsol": -0.63, "HSE06": 0.27, "DD-PBE0": 0.24}, "r²SCAN_lowest_sites": {"cell 1": {"from_its_crystal_eV": 2.25, "film's_bonds_changed": {"broken": {"Hf–O": 1, "La–O": 9}, "made": {"Hf–O": 1, "La–O": 6}}, "neighbours_Å": "O 2.35, O 2.35, La 3.15, La 3.24", "guest's_Bader_charge_e": 0.0, "cell's_moment_μB": 1.0, "guest's_Hirshfeld_moment_μB": 0.4, "highest_filled_level": {"over_the_film's_valence_edge_eV": 1.81, "share_on_the_guest": 0.47}, "lowest_empty_level": {"over_the_film's_valence_edge_eV": 2.86, "share_on_the_guest": 0.45}, "atoms_within_3.6_Å_of_the_guest_xyz": "O 1.06 -2.06 0.37; O -0.14 0.31 2.33; O -2.91 -0.85 -0.01; La 2.91 1.22 0.11; O -1.47 -0.93 -2.66; La -0.25 -2.76 -1.58; La -2.36 -0.19 2.15; La -0.91 2.69 -1.56; O 1.43 2.83 -0.90; La 1.16 -1.57 2.79"}, "cell 2": {"from_its_crystal_eV": 2.59, "film's_bonds_changed": {"broken": {"Hf–O": 1, "La–O": 8}, "made": {"Hf–O": 2, "La–O": 3}}, "neighbours_Å": "O 2.23, O 2.48, La 3.08, La 3.09", "guest's_Bader_charge_e": 0.02, "cell's_moment_μB": 1.0, "guest's_Hirshfeld_moment_μB": 0.37, "highest_filled_level": {"over_the_film's_valence_edge_eV": 1.87, "share_on_the_guest": 0.43}, "lowest_empty_level": {"over_the_film's_valence_edge_eV": 2.73, "share_on_the_guest": 0.41}, "atoms_within_3.6_Å_of_the_guest_xyz": "O 0.32 -1.27 1.81; O 2.27 0.60 0.80; O 1.69 -0.20 -2.20; O -1.56 1.58 -2.00; La 0.98 2.32 -1.76; La -0.78 -0.81 -2.88; Hf 1.45 0.17 2.75; La -2.04 -0.95 2.19; O -0.42 1.08 3.03; Hf 3.20 -0.42 -0.85; O -3.22 0.86 1.05; O 2.44 -2.44 -0.52"}}}, "+1": {"mean_from_its_crystal_eV": {"r²SCAN": 1.36, "r²SCAN+rVV10": 1.16, "PBEsol": 1.44}, "mean_from_the_free_atom_eV": {"r²SCAN": -1.51, "r²SCAN+rVV10": -2.01, "PBEsol": -1.65, "HSE06": -1.03, "DD-PBE0": -1.06}, "r²SCAN_lowest_sites": {"cell 1": {"from_its_crystal_eV": 1.42, "charge_correction_in_that_eV": 0.05, "film's_bonds_changed": {"broken": {"Hf–O": 1, "La–O": 8}, "made": {"Hf–O": 1, "La–O": 6}}, "neighbours_Å": "O 2.28, O 2.42, O 2.48, O 2.53, La 3.16", "guest's_Bader_charge_e": 0.56, "cell's_moment_μB": 0, "highest_filled_level": {"over_the_film's_valence_edge_eV": 0.07, "share_on_the_guest": 0.29}, "lowest_empty_level": {"over_the_film's_valence_edge_eV": 3.6, "share_on_the_guest": 0.31}, "atoms_within_3.6_Å_of_the_guest_xyz": "O -1.83 0.09 -1.37; O 2.41 0.17 -0.21; O 0.31 2.25 -0.97; O 0.91 0.62 2.28; O -1.98 1.54 1.13; O -2.08 -1.74 0.98; Hf -3.02 -0.12 0.17; La 0.41 -3.00 -0.91; Hf 2.62 -0.28 1.80; La 0.42 2.85 1.45; Hf 2.26 1.93 -1.37; La -1.04 1.63 -2.89"}, "cell 2": {"charge_correction_in_that_eV": 0.03, "film's_bonds_changed": {"broken": {"La–O": 2}, "made": {"La–O": 1}}, "neighbours_Å": "O 2.19, O 2.21, O 2.41, O 2.46, La 3.17", "guest's_Bader_charge_e": 0.58, "cell's_moment_μB": 0, "highest_filled_level": {"over_the_film's_valence_edge_eV": -0.09, "share_on_the_guest": 0.36}, "atoms_within_3.6_Å_of_the_guest_xyz": "O 0.07 -1.65 -1.44; O -1.42 0.69 1.55; O 0.99 2.17 -0.39; O 1.54 -0.79 1.74; O -2.78 0.29 -0.71; La 2.63 1.27 1.07; O 1.75 0.50 -2.53; La -1.43 1.04 -2.64; La -2.62 -1.38 1.23; La 2.19 -2.39 -0.03; Hf -2.62 1.99 0.57; O -0.82 -2.49 2.21; O -1.75 2.91 -1.04; Hf 1.20 -1.37 -3.09"}}}, "+2": {"mean_from_its_crystal_eV": {"r²SCAN": 3.1, "r²SCAN+rVV10": 2.86, "PBEsol": 3.17}, "mean_from_the_free_atom_eV": {"r²SCAN": 0.23, "r²SCAN+rVV10": -0.32, "PBEsol": 0.08, "HSE06": 0.66, "DD-PBE0": 0.62}, "r²SCAN_lowest_sites": {"cell 1": {"from_its_crystal_eV": 3.25, "charge_correction_in_that_eV": 0.24, "film's_bonds_changed": "none", "neighbours_Å": "O 2.06, O 2.17, O 2.19, O 2.24, La 3.10", "guest's_Bader_charge_e": 0.84, "cell's_moment_μB": 1.0, "guest's_Hirshfeld_moment_μB": 0.37, "highest_filled_level": {"over_the_film's_valence_edge_eV": -0.22, "share_on_the_guest": 0.28}, "lowest_empty_level": {"over_the_film's_valence_edge_eV": 0.66, "share_on_the_guest": 0.38}, "atoms_within_3.6_Å_of_the_guest_xyz": "O 0.26 1.62 1.25; O 0.00 -1.84 -1.14; O -2.06 -0.69 0.20; O 1.98 0.26 -1.03; Hf 1.99 -1.91 -0.63; O 2.53 -0.94 1.15; La -1.83 -0.44 -2.46; O -0.07 1.17 -2.98; La -1.06 -2.90 1.24; La 1.93 2.78 -0.27; La -1.88 2.60 1.11; O -2.48 1.86 -1.56"}, "cell 2": {"from_its_crystal_eV": 2.95, "charge_correction_in_that_eV": 0.07, "film's_bonds_changed": {"broken": {"Hf–O": 2, "La–O": 16}, "made": {"Hf–O": 1, "La–O": 14}}, "neighbours_Å": "O 2.16, O 2.22, O 2.36, La 3.51", "guest's_Bader_charge_e": 0.52, "cell's_moment_μB": 1.0, "highest_filled_level": {"over_the_film's_valence_edge_eV": -0.17, "share_on_the_guest": 0.38}}}}}, "doubts": ["Some of these results are doubtful; see the notes after them."], "notes_on_the_results": {"doubts": ["At charge 0 in cell 2, the charge may only just stay at the guest, as it didn't in the search's first look, which can have been at another site.", "At charge +2 in cell 2, in r²SCAN, r²SCAN+rVV10 and PBEsol, a hole lies in the film, or in a new bond between its anions.", "At charge +2 in cell 2, in HSE06 and DD-PBE0, much of the spin lies in the film, away from the guest."]}, "run_times": ["the guest's starting places, by geometry alone, 2 runs: 6 to 13 s each on 4 vCPUs (AMD EPYC 9755).", "relaxations with a learned potential, and not DFT, 16 runs (111 atoms): 5 to 25 s each on one shared H100.", "relaxations at each charge, in r²SCAN at the searches' cutoff, in our DFT code, 2 runs (111 atoms): 74 to 98 s each on one H100.", "relaxations at each charge, in r²SCAN at the searches' cutoff, in our DFT code, 10 runs (111 atoms): 367 to 1,073 s each on 4 vCPUs (AMD EPYC 9755).", "relaxations of the film with the guest taken out, in r²SCAN at the searches' cutoff, in our DFT code, 3 runs (110 atoms): 302 to 750 s each on 4 vCPUs (AMD EPYC 9755).", "single points in r²SCAN, then r²SCAN+rVV10, then PBEsol, with the search for lower states, in our DFT code, 10 runs (110 to 111 atoms): 258 to 673 s each on 8 vCPUs (AMD EPYC 9755, Intel Xeon).", "single points in HSE06, then DD-PBE0, with the search for lower states, in our DFT code, 10 runs (110 to 111 atoms): 18 to 43 s each on one H100.", "single points in r²SCAN, with the search for lower states, in our DFT code, 2 runs (110 atoms): 458 to 518 s each on 8 vCPUs (AMD EPYC 9755).", "the free atom in r²SCAN, in our DFT code (1 atoms): 19 s on 8 vCPUs (AMD EPYC).", "the free atom in r²SCAN+rVV10, in our DFT code (1 atoms): 20 s on 8 vCPUs (AMD EPYC).", "the free atom in PBEsol, in our DFT code (1 atoms): 10 s on 8 vCPUs (AMD EPYC).", "the free atom in HSE06, in our DFT code (1 atoms): 25 s on 8 vCPUs (AMD EPYC).", "the free atom in DD-PBE0, in our DFT code (1 atoms): 34 s on 8 vCPUs (Intel Xeon).", "the guest's own crystal, relaxed in r²SCAN, in our DFT code (1 atoms): 9 s on 8 vCPUs (AMD EPYC).", "the guest's own crystal, relaxed in r²SCAN+rVV10, in our DFT code (1 atoms): 10 s on 8 vCPUs (AMD EPYC).", "the guest's own crystal, relaxed in PBEsol, in our DFT code (1 atoms): 7 s on 8 vCPUs (AMD EPYC)."]}